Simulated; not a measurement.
{"formula": "Y2Se2S", "space_group": "Cmcm", "property": "spin–orbit splittings at the band edges", "method": {"name": "r²SCAN with spin–orbit coupling", "program": "dft", "known_error": "In our tests on 11 semiconductors with no atom heavier than tellurium, r²SCAN's split-off energies were typically 5% under the measured ones (in Carrier and Wei, arXiv:cond-mat/0403409), while its gaps are usually too narrow, and its spin splittings have had only one test against measurement (Sakano et al., arXiv:1205.3005)."}, "notes": ["The bands, and so the gap, were made self-consistent with spin–orbit coupling, with no atom moved.", "The crystal has an inversion, which with time reversal keeps every level twofold, so no band's spins are split.", "Coordinates of k are in the reciprocal axes of the conventional cell."], "structure": {"cell": {"a": 3.969, "b": 13.076, "c": 9.535}, "sites": [["Y", "4a", 0, 0, 0], ["Y", "4c", 0, 0.2622, 0.25], ["Se", "8f", 0, 0.3521, 0.5669], ["S", "4c", 0, 0.9044, 0.25]], "relaxed_in": "r²SCAN", "starting_structure": "a guess, made by putting other elements into another crystal's structure, and relaxing or resizing it with learned potentials"}, "values": {"r²SCAN_gap_without_the_coupling_eV": 0.91, "r²SCAN_gap_with_the_coupling_eV": 0.88, "valence_top_at": "Γ", "conduction_bottom_at": "zone-boundary point k = (0, 1, 0)", "valence_spin_splitting_meV": 0, "valence_spin_splitting_coefficient_α_eV_Å": 0, "conduction_spin_splitting_meV": 0, "conduction_spin_splitting_coefficient_α_eV_Å": 0}, "ground_state": {"method": "r²SCAN", "program": "dft", "energy_above_hull_meV_per_atom": 13, "magnetic_order": "none"}, "notes_on_the_results": {"notes": ["Without the coupling, neither edge is a threefold level that lies clear of the other bands, so no split-off energy is given.", "The remaining notes are on the crystal's structure and ground state.", "At its size, the gap in r²SCAN is typically 20 to 40% too narrow, by our tests, and can be under half the real one."]}, "run_times": {"this_property": ["r²SCAN+SOC single point with band energies (10 atoms, 81 k-points, with a search for the band edges over many further k-points): 11 s on 16 vCPUs (AMD EPYC)."]}}